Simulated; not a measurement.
{"formula": "InAl2P3", "space_group": "Cc", "property": "infrared spectrum", "method": {"name": "r²SCAN, from the harmonic vibrations at Γ and the Born charges", "program": "dft", "known_error": "In our tests of r²SCAN on 200 measured infrared and Raman lines of 41 crystals, half of the frequencies were within 1.6% and nine in ten within 7%, soft ones worst, but no intensity was compared with a measurement."}, "notes": ["By symmetry, the optical modes are 16A′ + 17A″, seen in both Raman and infrared spectra.", "The lines are at their harmonic, transverse frequencies. Stability away from Γ wasn't calculated. Only some are described one by one, mostly the strongest. Intensities are areas, averaged over directions and for a mole of the formula as it's written. A relative one has the largest as 100. Brackets give the direction of the field that is absorbed. Only the main shares of the kinetic energy are given. A line with no motion named may still stretch bonds.", "The remaining notes are on the crystal's structure and ground state.", "The gap in r²SCAN is typically 20 to 30% too narrow, by our tests."], "caution": "Some of these results are doubtful; see the notes after them.", "structure": {"cell": {"a": 6.87, "b": 11.917, "c": 6.865, "beta": 109.34}, "sites": [["In", "4a", 0, 0.0863, 0], ["Al", "4a", 0.0002, 0.4172, 1], ["Al", "4a", 0.0006, 0.2535, 0.5005], ["P", "4a", 0.1067, 0.4179, 0.3673], ["P", "4a", 0.1331, 0.2609, 0.869], ["P", "4a", 0.137, 0.093, 0.3906]], "relaxed_in": "r²SCAN", "starting_structure": "a calculated one from the Alexandria database"}, "values": {"infrared_active_lines": 33, "strongest_line_cm-1": 425, "its_intensity_km_per_mol": 499, "total_intensity_km_per_mol": 2856, "highest_polar_longitudinal_frequency_cm-1": 478, "lines": [{"frequency_cm-1": 73, "symmetry": "A″ (∥ b)", "relative_intensity": 0, "raman_active": true, "kinetic_energy": "In 74%, P 20%"}, {"frequency_cm-1": 325, "symmetry": "A′ (⊥ b)", "relative_intensity": 22, "raman_active": true, "kinetic_energy": "P 85%"}, {"frequency_cm-1": 336, "symmetry": "A′ (⊥ b)", "relative_intensity": 15, "raman_active": true, "kinetic_energy": "P 95%"}, {"frequency_cm-1": 390, "symmetry": "A′ (⊥ b)", "relative_intensity": 26, "raman_active": true, "kinetic_energy": "Al 56%, P 43%", "motion": "stretches Al–P"}, {"frequency_cm-1": 412, "symmetry": "A′ (⊥ b)", "relative_intensity": 53, "raman_active": true, "kinetic_energy": "Al 53%, P 46%", "motion": "stretches Al–P"}, {"frequency_cm-1": 423, "symmetry": "A′ (⊥ b)", "relative_intensity": 40, "raman_active": true, "kinetic_energy": "P 52%, Al 48%", "motion": "stretches Al–P"}, {"frequency_cm-1": 425, "symmetry": "A′ (⊥ b)", "relative_intensity": 100, "raman_active": true, "kinetic_energy": "Al 51%, P 49%", "motion": "stretches Al–P"}, {"frequency_cm-1": 427, "symmetry": "A″ (∥ b)", "relative_intensity": 78, "raman_active": true, "kinetic_energy": "Al 50%, P 50%", "motion": "stretches Al–P"}, {"frequency_cm-1": 441, "symmetry": "A″ (∥ b)", "relative_intensity": 50, "raman_active": true, "kinetic_energy": "P 52%, Al 48%", "motion": "stretches Al–P"}, {"frequency_cm-1": 443, "symmetry": "A′ (⊥ b)", "relative_intensity": 98, "raman_active": true, "kinetic_energy": "P 53%, Al 47%", "motion": "stretches Al–P"}], "all_absorbing_lines_cm-1": [73, 77, 95, 109, 127, 140, 149, 161, 182, 186, 259, 260, 281, 282, 298, 308, 314, 325, 331, 336, 349, 379, 386, 390, 399, 403, 412, 414, 423, 425, 427, 441, 443], "their_relative_intensities": [0, 0, 0, 1, 1, 2, 1, 0, 1, 0, 7, 2, 0, 3, 4, 9, 12, 22, 1, 15, 0, 10, 9, 26, 3, 10, 53, 10, 40, 100, 78, 50, 98]}, "ground_state": {"method": "r²SCAN", "program": "dft", "energy_above_hull_meV_per_atom": 3, "magnetic_order": "none"}, "notes_on_the_results": {"notes": ["The second strongest line, at 443 cm⁻¹, is 98% as strong as the strongest, so a small error could make them change places.", "The Born charges, as means over directions and each element's atoms, are 2.46 for In, 2.29 for Al and −2.34 for P."]}, "run_times": {"this_property": ["r²SCAN DFPT Γ-point phonons, permittivity and Born charges with their ground state (12 atoms, 4×4×4 k-mesh, 6×6×6 k-mesh for the field's response in a reduced basis): 7.5 min on 16 vCPUs (Intel Xeon)."]}}